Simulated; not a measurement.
{"formula": "C14H18BrClN2", "space_group": "P-1", "property": "orbital make-up of the electronic states", "method": {"name": "r²SCAN+rVV10, with Löwdin's projections of the states", "program": "our DFT code", "known_error": "In our tests on 61 crystals, our DFT code and VASP agreed within 0.05 eV on a centre and 1 point on a share nine times in ten, but another choice of orbitals often changes a share by 10 to 60% of itself, and typically moves a centre by 0.1 eV, or by 0.3 for an early metal's d and 0.7 for a metal's p."}, "notes": ["Our DFT code projects the states on free atoms' orbitals, made orthogonal by Löwdin's method, and our own script averages over energy, so counts and shares are approximate.", "A shell's centre is the mean energy of the middle 80% of its filled states, over all its element's atoms, and its marks are the means around their 10% and 90% points. Its count includes its share of the bonds, so a formally empty shell has one too.", "What a shell has below the lowest energy that is counted, as in the 2s bands of N, O and F, is left out, so its count can be short.", "Energies are from the valence-band top, and states are counted down to −12 eV. A shell may have gaps between its marks, so its centre is a mean and needn't be a level. Weight in a distant band can pull a mark far out, and the centre too.", "The shares of the highest filled and the lowest empty state are means over any states that are degenerate with them. Those within 0.3 eV can differ, since a flatter band nearby can outweigh that state.", "The rest of the states lies in shells that aren't named, such as most elements' outer s, or in no orbital, as between the atoms.", "These states are calculated without spin–orbit coupling, which would split Br 4p.", "The remaining notes are on the crystal's structure and ground state.", "In a crystal of molecules, the gap in r²SCAN+rVV10 was typically 35 to 45% narrower than by G₀W₀ in our tests."], "values": {"filled_shells": {"C 2p": {"electrons_per_atom": 2.8, "centre_eV": -5.03, "lower_mark_eV": -9.3, "upper_mark_eV": -1.4}, "H 1s": {"electrons_per_atom": 0.7, "centre_eV": -5.84, "lower_mark_eV": -9.8, "upper_mark_eV": -2.7}, "N 2p": {"electrons_per_atom": 3.5, "centre_eV": -5.51, "lower_mark_eV": -9.8, "upper_mark_eV": -0.1}, "Br 4p": {"electrons_per_atom": 5.0, "centre_eV": -2.86, "lower_mark_eV": -6.0, "upper_mark_eV": -1.4}, "Cl 3p": {"electrons_per_atom": 5.7, "centre_eV": -1.13, "lower_mark_eV": -1.6, "upper_mark_eV": -0.8}}, "shares_within_0.3_eV_of_the_valence_band_top_percent": {"N 2p": 60, "C 2p": 18, "H 1s": 10, "Cl 3p": 3, "Br 4p": 1, "the rest": 8}, "shares_within_0.3_eV_of_the_conduction_band_bottom_percent": {"C 2p": 75, "Br 4p": 7, "H 1s": 4, "the rest": 13}, "shares_of_the_highest_filled_state_percent": {"N 2p": 60, "C 2p": 19, "H 1s": 10, "Cl 3p": 3, "the rest": 8}, "shares_of_the_lowest_empty_state_percent": {"C 2p": 63, "Br 4p": 13, "H 1s": 5, "the rest": 19}}, "structure": {"cell": {"a": 7.363, "b": 7.346, "c": 13.137, "alpha": 83.16, "beta": 89.84, "gamma": 76.89}, "sites": [["C", "2i", 0.0084, 0.2417, 0.1276], ["C", "2i", 0.0866, 0.4091, 0.1395], ["C", "2i", 0.1003, 0.4781, 0.2275], ["C", "2i", 0.099, 0.0209, 0.7633], ["C", "2i", 0.1916, 0.0668, 0.8568], ["C", "2i", 0.2433, 0.9496, 0.6826], ["C", "2i", 0.2656, 0.7574, 0.7502], ["C", "2i", 0.28, 0.9867, 0.4022], ["C", "2i", 0.3137, 0.7919, 0.4166], ["C", "2i", 0.3755, 0.2342, 0.6418], ["C", "2i", 0.4002, 0.7399, 0.8397], ["C", "2i", 0.4026, 0.0384, 0.6547], ["C", "2i", 0.4234, 0.0702, 0.3668], ["C", "2i", 0.4833, 0.6795, 0.394], ["H", "2i", 0.025, 0.8695, 0.2607], ["H", "2i", 0.0499, 0.4154, 0.2978], ["H", "2i", 0.0892, 0.7261, 0.9394], ["H", "2i", 0.1226, 0.1267, 0.1086], ["H", "2i", 0.0996, 0.0663, 0.9221], ["H", "2i", 0.1407, 0.4728, 0.0702], ["H", "2i", 0.167, 0.5946, 0.2304], ["H", "2i", 0.1457, 0.0728, 0.4184], ["H", "2i", 0.1653, 0.943, 0.613], ["H", "2i", 0.2272, 0.2038, 0.8443], ["H", "2i", 0.2413, 0.3212, 0.6584], ["H", "2i", 0.2938, 0.6277, 0.714], ["H", "2i", 0.3773, 0.8891, 0.9655], ["H", "2i", 0.3805, 0.6314, 0.9004], ["H", "2i", 0.3983, 0.2227, 0.3578], ["H", "2i", 0.479, 0.9906, 0.8677], ["H", "2i", 0.4549, 0.2971, 0.1829], ["H", "2i", 0.4943, 0.4724, 0.5952], ["N", "2i", 0.0691, 0.8276, 0.7785], ["N", "2i", 0.3709, 0.9232, 0.885], ["Br", "2i", 0.1223, 0.6745, 0.4719], ["Cl", "2i", 0.3676, 0.8003, 0.1125]], "relaxed_in": "r²SCAN+rVV10", "starting_structure": "a measured one from the Crystallography Open Database"}, "ground_state": {"method": "r²SCAN+rVV10", "program": "our DFT code", "energy_above_hull_meV_per_atom": 244, "magnetic_order": "none"}, "run_times": {"this_property": ["Our DFT code, r²SCAN+rVV10 single point with density of states (72 atoms, 48 k-points, 320-point k-mesh for the density of states): 18 min on 16 vCPUs (Intel Xeon)."]}}